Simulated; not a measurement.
{"property": "core-level binding energies and their shifts (XPS)", "surface": "hydroxylated anatase TiO₂(001), with 4.7 terminal OH per nm²", "species": "What this step leaves on the surface.", "step": "Later ligand exchange, on hydroxylated anatase TiO₂(001), with 4.7 terminal OH per nm²: first Ti(NEtMe)₄ binds at O–H and loses NEtMe as HNEtMe; and in this step the grafted group loses NEtMe as HNEtMe to another O–H", "equation": "O–H* + O–Ti(NEtMe)₃* → (O)₂Ti(NEtMe)₂* + HNEtMe", "notation": "A star marks what is bound to the surface. The atoms before a grafted atom count the surface's hydrogens that its ligands have taken, and it may be bonded to more. NEtMe is ethylmethylamido.", "molecules": ["Ti(NEtMe)₄, tetrakis(ethylmethylamido)titanium", "HNEtMe, ethylmethylamine"], "structure_from": "r²SCAN+rVV10 in our DFT code relaxed it, after a search with a learned potential. Nothing here shows that the step occurs, and the product may have lower forms.", "series": ["Core levels after a step on several surfaces: first Ti(NEtMe)₄ binds at X–H and loses NEtMe as HNEtMe; and in this step the grafted group loses NEtMe as HNEtMe to another X–H, changing the surface", "Core levels after a step on hydroxylated anatase TiO₂(001), with 4.7 terminal OH per nm²: first TiL₄ binds at O–H and loses L as HL; and in this step the grafted group loses L as HL to another O–H, changing the ligand L", "Core levels after a step on hydroxylated anatase TiO₂(001), with 4.7 terminal OH per nm²: Ti(NEtMe)₄ loses one NEtMe after another, the first as it arrives from the gas, changing the number of ligands already lost"], "slab": "The slab was cut from the bulk crystal, with 4 trilayers, of which the lowest 2 are held. Split water has opened every third row of its Ti–O–Ti bridges, at places that were sought with the learned potential PET-MAD and ranked in r²SCAN+rVV10. Its back has the same ending, which is held too. Here its cell has 78 O, 37 Ti, 26 H, 6 C and 2 N in all, on 1.28 nm², which makes 0.78 of the added species per nm². The spacing of the opened rows is this cell's, and the slab leaves out the real clean face's reconstruction. One OH in six gives no hydrogen bond.", "definition": "A binding energy is the energy that takes one electron out of that atom's core shell, with the other electrons relaxed and the nuclei held, as in the main line of an X-ray photoelectron spectrum (XPS). It counts from the clean face's vacuum level, with the substrate's own lines held where they are on the clean face, as spectra are aligned in practice. A measured spectrum counts from the sample's Fermi level, and so lies several eV lower, so it's the distances between the lines here, the substrate's included, that compare with one. A shift is this line less the other, so that a positive one is a higher binding energy. Its initial-state part is the change in the depth of the shell's Kohn–Sham level without a hole, and its final-state part is the rest, which is negative where the hole is better screened. Satellites, multiplets and vibrations are left out.", "method": "Plane-wave PAW DFT in VASP 6.6.1, in r²SCAN, HSE06 and PBEsol, all on that one structure, with a cutoff of 450 eV, real-space projectors, Gaussian smearing of 0.05 eV, a shifted 2×2 mesh, and the Coulomb kernel cut off across the vacuum. The PAW files are O, Ti_sv, H, C and N_GW. Each energy is the difference of two self-consistent total energies, with and without the hole (ΔSCF). The hole is spherical and has no spin, and the rest of the core is frozen. The runs have no spin. The electron leaves the slab. Our own classical correction turns the thin slab, with a hole in every cell, into a thick solid with one hole. It treats the hole as a charge in a layered dielectric (after Komsa and Pasquarello, Phys. Rev. Lett. 110, 095505, 2013), whose permittivity is the slab's own answer to a field in r²SCAN. With a hole the bands' fillings are held, with few or no empty bands, so VASP's warnings of too few bands and of their order are expected. The energy is minimised until a step gains under 3 meV, or for at most 16 steps (twice, if those still gain over 30), in PBEsol from the ground state's orbitals, and then in each other functional from the last one's. That aims at the state which grows out of the ground state, though where the hole pulls an empty level down, electrons can drift into it. HSE06 took one point of that mesh, plus r²SCAN's change from there to the whole mesh. Charges are Bader's, from critic2, and count the hole's own. They're only a rough guide to a shift, since a hole makes its atom's basin swell, and the border between two atoms of one element moves easily. So a species' gain of Bader electrons overstates what the hole draws from the slab, most of all where its atom is bonded to the surface. A bond here is a distance within about 0.4 Å of the sum of two covalent radii.", "scale": "The calculation gives only differences, so each functional is made to match one measured line of each element, which no shift depends on: Ti 2p3/2 at 453.8 eV from the Fermi level in titanium (as given by the X-Ray Data Booklet), with HSE06 made to match r²SCAN on TiCl4 gas instead; N 1s at 405.52 eV in NH3 gas (as given by Jana and Herbert, 2023); C 1s at 290.84 eV in CH4 gas (as given by Wang and Chong, 2025); O 1s at 539.9 eV in H2O gas (as given by Ozaki et al., 2016). ", "known_errors": "Our lab check was on OH, water and small molecules on oxides, half of them on TiO₂. r²SCAN missed 14 measured shifts between two lines of one element in one sample by 0.30 eV on average, or 11% of their mean size (HSE06 by 0.31 eV and PBEsol by 0.29 eV), and by 1.1 at most, and had the right sign in 14 of the 14 of 0.2 eV or more. It missed 4 distances between lines of unlike elements by 0.34 eV on average, or 0.16% (HSE06 by 0.26 eV and PBEsol by 0.53 eV), and by 0.5 at most. That met our own marks. It had no case like this one, with such a species on this sort of substrate, so these values' errors may be larger. A transition metal's own line in a compound is less sure: r²SCAN missed 6 measured shifts of Ti, Cr, Fe and Co between gases by 0.45 eV on average, or 18% (HSE06 by 0.30 eV). The scale of Ti is set in a metallic crystal, and carries over to other materials less well. On such scales r²SCAN's binding energies of gases were off from measurements by -0.1 to +0.1 eV for Sn, -1.2 to -0.3 eV for Ti, -1.1 to -0.3 eV for Cr, +0.3 to +0.4 eV for Fe and +0.2 to +0.9 eV for Co (at most 0.3%), and no other element was tested. A distance between such a line and another element's has that error too, and shifts between like compounds should be surer. On the molecules by which we chose the PAW files, r²SCAN's shifts differed on average from those of all-electron PySCF, whose whole core relaxes, by 0.09 eV for Ti (3%; 3 molecules; 0.10 eV in the final-state part alone), 0.04 eV for N (1%; 8 molecules; 0.02 eV in the final-state part alone), 0.05 eV for C (1%; 10 molecules; 0.03 eV in the final-state part alone) and 0.03 eV for O (2%; 8 molecules; 0.05 eV in the final-state part alone). In tests on a few insulators and semiconductors, a line moved by 0.03 eV on average and 0.16 at most with the holes twice as far apart, at the same coverage (21 holes, in PBEsol); by 0.03 eV on average and 0.10 at most with a thicker slab (9 holes, in PBEsol); by 0.01 eV on average and 0.08 at most with a finer k-mesh (15 holes, in PBEsol); by 0.03 eV on average and 0.13 at most with a cutoff of 600 eV and exact projectors (9 holes, in r²SCAN). Between our thin slabs of one compound, the distance of the substrate's own lines from each other varies by up to about 0.4 eV (0.7 in SrTiO₃). No shift of a surface species from a free molecule was checked against measurements, and such a one also has the error of the face's vacuum level. The lines are for this coverage, and include the field of the species in the other cells. In three PBEsol tests outside metals, a quarter of the coverage moved a line by 0.14 to 0.37 eV, or 14 to 27% of the species' change to the vacuum level. A line also depends on its structure: bonds 0.02 Å shorter moved one molecule's Hf 4f by 0.22 eV.", "substrate": {"about": "Its own lines are of a hole on one atom near the clean slab's middle, which is only 5 Å under its outermost atoms, moved by their initial-state shifts to the mean of that element's atoms there.", "binding_energy_eV": {"Ti 2p3/2": {"r²SCAN": 463.5, "HSE06": 463.84, "PBEsol": 463.03}, "O 1s": {"r²SCAN": 535.65, "HSE06": 535.76, "PBEsol": 535.69}}, "standard_deviation_of_those_atoms'_levels_in_r²SCAN_eV": {"Ti": 0.06, "O": 0.12}, "electronic_permittivity_in_the_slab's_middle_in_r²SCAN": 5.6, "change_of_the_vacuum_level_from_the_clean_face's_in_r²SCAN_eV": -0.79}, "lines": [{"line": "Ti 2p3/2", "atom": "Ti1", "which_is": "Ti in C6H16N2Ti, bonded to 2 N, and to 2 O of the surface", "atoms_like_it_with_itself": 1, "bond_lengths_ang": {"N": [1.86, 1.88], "surface O": [1.88, 1.91]}, "height_over_the_clean_face's_outermost_heavy_atom_ang": 1.0, "binding_energy_eV": {"r²SCAN": 461.82, "HSE06": 461.83, "PBEsol": 461.52}, "shifts": [{"from": "the substrate's own line", "eV": {"r²SCAN": -1.68, "HSE06": -2.01, "PBEsol": -1.52}, "initial-state_part_in_r²SCAN_eV": -1.86, "final-state_part_in_r²SCAN_eV": 0.18}, {"from": "free Ti(NEtMe)4's Ti bonded to 4 N", "eV": {"r²SCAN": 1.35, "HSE06": 1.37, "PBEsol": 1.31}, "initial-state_part_in_r²SCAN_eV": 2.09, "final-state_part_in_r²SCAN_eV": -0.74}], "in_r²SCAN": {"bader_charge_without_and_with_the_hole_e": [2.09, 1.85], "species'_gain_of_bader_electrons_with_the_hole": 0.43, "correction_for_the_hole's_images_already_included_eV": 2.92}}, {"line": "N 1s", "atom": "N2", "which_is": "N in C6H16N2Ti, bonded to 2 C and Ti", "atoms_like_it_with_itself": 2, "bond_lengths_ang": {"C": [1.45, 1.45], "Ti": [1.88]}, "height_over_the_clean_face's_outermost_heavy_atom_ang": 2.5, "binding_energy_eV": {"r²SCAN": 403.09, "HSE06": 403.16, "PBEsol": 403.24}, "shifts": [{"from": "free Ti(NEtMe)4's N bonded to 2 C and Ti", "eV": {"r²SCAN": 0.46, "HSE06": 0.47, "PBEsol": 0.44}, "initial-state_part_in_r²SCAN_eV": 1.46, "final-state_part_in_r²SCAN_eV": -1.0}], "in_r²SCAN": {"bader_charge_without_and_with_the_hole_e": [-1.23, -1.17], "species'_gain_of_bader_electrons_with_the_hole": 0.23, "range_of_the_like_atoms'_initial-state_shifts_from_this_one_eV": [0.0, 0.22], "correction_for_the_hole's_images_already_included_eV": 2.99}}, {"line": "C 1s", "atom": "C3", "which_is": "C in C6H16N2Ti, bonded to 2 H, N and C", "atoms_like_it_with_itself": 2, "bond_lengths_ang": {"H": [1.09, 1.1], "N": [1.45], "C": [1.53]}, "height_over_the_clean_face's_outermost_heavy_atom_ang": 3.9, "binding_energy_eV": {"r²SCAN": 290.98, "HSE06": 291.03, "PBEsol": 290.99}, "shifts": [{"from": "free Ti(NEtMe)4's C bonded to 2 H, N and C", "eV": {"r²SCAN": 0.22, "HSE06": 0.23, "PBEsol": 0.21}, "initial-state_part_in_r²SCAN_eV": 1.02, "final-state_part_in_r²SCAN_eV": -0.8}], "in_r²SCAN": {"bader_charge_without_and_with_the_hole_e": [0.41, -0.73], "species'_gain_of_bader_electrons_with_the_hole": 0.17, "range_of_the_like_atoms'_initial-state_shifts_from_this_one_eV": [0.0, 0.09], "correction_for_the_hole's_images_already_included_eV": 3.2}}, {"line": "C 1s", "atom": "C4", "which_is": "C in C6H16N2Ti, bonded to 3 H and N", "atoms_like_it_with_itself": 1, "bond_lengths_ang": {"H": [1.09, 1.09, 1.1], "N": [1.45]}, "height_over_the_clean_face's_outermost_heavy_atom_ang": 2.2, "binding_energy_eV": {"r²SCAN": 290.53, "HSE06": 290.56, "PBEsol": 290.49}, "shifts": [{"from": "free Ti(NEtMe)4's C bonded to 3 H and N (the mean of 4 such atoms, at 290.72 eV in r²SCAN, which lie from 290.63 to 290.85)", "eV": {"r²SCAN": -0.19, "HSE06": -0.18, "PBEsol": -0.2}, "initial-state_part_in_r²SCAN_eV": 0.76, "final-state_part_in_r²SCAN_eV": -0.95}], "in_r²SCAN": {"bader_charge_without_and_with_the_hole_e": [0.31, -0.76], "species'_gain_of_bader_electrons_with_the_hole": 0.14, "correction_for_the_hole's_images_already_included_eV": 2.99}}, {"line": "C 1s", "atom": "C5", "which_is": "C in C6H16N2Ti, bonded to 3 H and N", "atoms_like_it_with_itself": 1, "bond_lengths_ang": {"H": [1.09, 1.1, 1.1], "N": [1.45]}, "height_over_the_clean_face's_outermost_heavy_atom_ang": 2.3, "binding_energy_eV": {"r²SCAN": 291.04, "HSE06": 291.07, "PBEsol": 290.99}, "shifts": [{"from": "free Ti(NEtMe)4's C bonded to 3 H and N (the mean of 4 such atoms, at 290.72 eV in r²SCAN, which lie from 290.63 to 290.85)", "eV": {"r²SCAN": 0.31, "HSE06": 0.33, "PBEsol": 0.29}, "initial-state_part_in_r²SCAN_eV": 1.19, "final-state_part_in_r²SCAN_eV": -0.88}], "in_r²SCAN": {"bader_charge_without_and_with_the_hole_e": [0.37, -0.79], "species'_gain_of_bader_electrons_with_the_hole": 0.15, "correction_for_the_hole's_images_already_included_eV": 2.99}}, {"line": "C 1s", "atom": "C6", "which_is": "C in C6H16N2Ti, bonded to 3 H and C", "atoms_like_it_with_itself": 2, "bond_lengths_ang": {"H": [1.09, 1.09, 1.09], "C": [1.53]}, "height_over_the_clean_face's_outermost_heavy_atom_ang": 4.5, "binding_energy_eV": {"r²SCAN": 290.28, "HSE06": 290.3, "PBEsol": 290.29}, "shifts": [{"from": "free Ti(NEtMe)4's C bonded to 3 H and C", "eV": {"r²SCAN": 0.28, "HSE06": 0.29, "PBEsol": 0.27}, "initial-state_part_in_r²SCAN_eV": 0.97, "final-state_part_in_r²SCAN_eV": -0.69}], "in_r²SCAN": {"bader_charge_without_and_with_the_hole_e": [0.01, -1.1], "species'_gain_of_bader_electrons_with_the_hole": 0.15, "range_of_the_like_atoms'_initial-state_shifts_from_this_one_eV": [0.0, 0.09], "correction_for_the_hole's_images_already_included_eV": 3.29}}, {"line": "O 1s", "atom": "O7", "which_is": "surface O bonded to Ti, and to Ti of the species", "atoms_like_it_with_itself": 2, "bond_lengths_ang": {"Ti": [1.81], "species Ti": [1.91]}, "hydrogen_bonds": ["accepted from O, 1.62 Å from the H"], "height_over_the_clean_face's_outermost_heavy_atom_ang": -0.1, "binding_energy_eV": {"r²SCAN": 535.77, "HSE06": 535.81, "PBEsol": 535.83}, "shifts": [{"from": "the substrate's own line", "eV": {"r²SCAN": 0.12, "HSE06": 0.05, "PBEsol": 0.15}, "initial-state_part_in_r²SCAN_eV": -0.17, "final-state_part_in_r²SCAN_eV": 0.29}], "in_r²SCAN": {"bader_charge_without_and_with_the_hole_e": [-1.16, -0.74], "correction_for_the_hole's_images_already_included_eV": 2.68}}], "agreement_of_the_functionals": {"shifts_whose_sign_they_agree_on": 7, "shifts_whose_sign_they_disagree_on": 0, "other_shifts_within_0.1_eV_of_zero_in_one_or_more": 1, "their_mean_span": "0.10 eV, or 17% of the shifts' mean size"}, "clean_face's_top_atoms'_binding_energies_in_r²SCAN_eV": ["O bonded to H and Ti, 0.1 Å deep: 536.17", "O bonded to H and Ti, 0.1 Å deep: 536.97", "Ti bonded to 5 O, 1.7 Å deep: 463.21", "O bonded to 2 Ti, 0.9 Å deep: 535.73", "O bonded to 3 Ti, 1.9 Å deep: 535.79", "O bonded to 3 Ti, 3.5 Å deep: 535.63"], "structure": {"about": "In Å, with z along the outward normal. The atoms with lines are numbered, and the rest of the species and the slab's nearest atoms follow.", "cell_ang": [[11.325, 0.0, 0.0], [0.0, 11.325, 0.0], [0.0, 0.0, 27.0]], "atoms": ["Ti1 0.00 0.00 0.00", "N2 0.10 1.16 1.48", "C3 0.25 0.85 2.89", "C4 0.09 2.59 1.19", "C5 1.41 -2.06 1.24", "C6 1.64 1.14 3.44", "O7 1.52 0.29 -1.11", "H 2.40 0.60 2.87", "H 1.88 2.20 3.39", "H 1.70 0.83 4.48", "H -0.50 1.42 3.46", "H 0.02 -0.21 3.03", "H -0.05 2.77 0.13", "H -0.74 3.08 1.72", "H 1.04 3.07 1.48", "C -1.23 -3.04 2.41", "C -0.94 -2.71 0.95", "N 0.08 -1.69 0.78", "H -0.35 -3.43 2.93", "H -1.58 -2.15 2.94", "H -2.01 -3.80 2.47", "H -1.85 -2.37 0.46", "H -0.62 -3.63 0.42", "H 2.14 -1.30 0.95", "H 1.72 -3.01 0.80", "H 1.44 -2.14 2.33", "H 1.99 -9.49 -1.13", "Ti 1.86 -0.75 -2.55", "O -1.56 0.21 -1.03", "O -2.03 -8.52 -1.13", "O -1.96 -2.44 -1.95", "H -2.01 -9.50 -1.04", "O 2.21 -8.52 -1.20", "O -0.03 -0.69 -3.06", "O 1.89 -2.43 -1.92", "O 3.73 -0.45 -2.96", "O -0.02 -7.69 -2.95", "Ti -1.92 -0.76 -2.54", "O -1.91 -5.73 -1.93", "Ti -1.92 -4.10 -2.72", "Ti -1.94 -7.44 -2.52", "O 1.86 -0.30 -4.52", "Ti 1.87 -7.40 -2.56", "O -0.04 -4.04 -3.07"]}, "run_times": ["the ground state of a slab in VASP, in PBEsol and then r²SCAN, with its answer to a field (149 atoms): 1,744 s on 16 vCPUs (AMD EPYC).", "the ground state of a slab in VASP, in PBEsol and then r²SCAN and then HSE06 (149 atoms): 4,152 s on 16 vCPUs (AMD EPYC).", "a core hole of a slab in VASP, in PBEsol and then r²SCAN, 7 runs (149 atoms): 690 to 1,270 s each on 16 vCPUs (AMD EPYC, Intel Xeon).", "a core hole of a slab in VASP, in PBEsol and then r²SCAN and then HSE06, 7 runs (149 atoms): 2,448 to 3,135 s each on 16 vCPUs (AMD EPYC, Intel Xeon)."]}